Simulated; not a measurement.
{"material": "amorphous Al₄₀Hf₃₈La₂₂ oxide", "nominal_atomic_percent": {"Al": 14.87, "Hf": 14.13, "La": 8.18, "O": 62.83}, "how_its_cells_were_made": "The learned potential PET-MAD-S 1.6 cooled 6 melts of about 100 atoms (starting temperature 3800 to 4400 K) at 84 to 97 K/ps, with its pressure corrected to DFT's, to 45% of their starting temperature, and then to 300 K in a few ps. VASP, in r²SCAN+rVV10 without spin, then relaxed each glass's atoms and volume at 0 K. Springs kept the hot anions from pairing. So fast a quench leaves more disorder than a real glass has, and the composition may really crystallise or unmix.", "cell": "Number 4 of 6. One cell's values scatter about the glass's.", "atoms_in_the_cell": {"Al": 15, "Hf": 14, "La": 9, "O": 64}, "structure": {"method": "A learned potential's quench, last relaxed in r²SCAN+rVV10 by our DFT code.", "cubic_cell_side_angstrom": 10.764, "positions_angstrom": {"Al": [[3.41, 3.58, 2.18], [8.28, 3.44, 1.46], [0.66, 7.25, 9.05], [10.54, 4.75, 4.07], [6.82, 6.99, 6.6], [4.31, 7.66, 1.84], [3.02, 8.81, 10.55], [10.52, 1.95, 3.49], [6.58, 1.95, 10.58], [0.88, 10.42, 9.94], [4.55, 0.41, 4.85], [1.16, 2.24, 8.03], [6.06, 9.75, 2.97], [2.73, 5.74, 10.23], [6.83, 7.56, 0.78]], "Hf": [[10.06, 6.35, 0.95], [8.33, 3.03, 5.82], [5.14, 10.36, 8.12], [2.22, 5.93, 6.72], [8.88, 7.86, 3.51], [3.65, 1.58, 10.09], [5.37, 4.82, 0.26], [2.42, 3.2, 4.99], [9.87, 6.92, 6.4], [4.81, 6.96, 8.6], [3.96, 8.46, 5.57], [8.69, 8.75, 9.04], [9.2, 1.17, 8.47], [6.29, 2.38, 3.39]], "La": [[0.7, 3.2, 0.52], [8.53, 4.8, 8.83], [5.71, 5.49, 3.89], [8.97, 0.1, 1.19], [7.75, 10.31, 5.65], [0.96, 10.24, 6.09], [1.76, 6.84, 3.31], [5.17, 3.23, 7.39], [2.17, 0.16, 2.37]], "O": [[1.2, 5.0, 5.11], [7.66, 2.75, 7.75], [2.15, 2.77, 9.39], [7.6, 4.04, 2.97], [7.8, 1.53, 4.38], [6.23, 5.63, 7.53], [2.9, 8.8, 1.69], [0.99, 5.93, 10.5], [0.1, 0.27, 3.73], [2.54, 6.76, 8.61], [5.17, 3.66, 2.12], [7.79, 8.87, 0.01], [9.89, 6.33, 4.4], [1.43, 2.6, 3.23], [0.36, 5.97, 7.69], [0.72, 0.54, 8.36], [3.29, 4.6, 3.63], [4.13, 2.17, 4.66], [2.71, 10.59, 10.44], [0.49, 0.66, 0.64], [5.69, 8.76, 1.61], [5.29, 0.56, 3.12], [6.4, 3.57, 5.27], [4.44, 8.83, 9.37], [5.5, 9.41, 4.61], [10.35, 2.9, 8.66], [3.43, 9.63, 7.04], [3.0, 10.26, 4.58], [6.35, 6.58, 10.07], [3.11, 4.14, 6.69], [5.65, 0.58, 6.29], [9.8, 10.24, 9.73], [8.26, 1.6, 10.17], [3.95, 1.27, 8.11], [9.97, 3.21, 4.58], [10.53, 7.93, 2.27], [9.63, 8.72, 5.26], [9.67, 2.35, 1.99], [1.3, 8.65, 10.02], [7.69, 10.29, 8.07], [9.33, 1.16, 6.46], [5.8, 8.37, 7.13], [7.27, 7.11, 4.89], [1.45, 1.99, 6.29], [3.65, 7.1, 0.19], [0.31, 5.13, 2.4], [3.08, 4.63, 0.82], [3.09, 2.06, 1.29], [5.59, 6.31, 1.71], [4.23, 5.12, 9.32], [4.11, 6.64, 6.47], [8.27, 7.34, 7.52], [8.92, 4.92, 6.46], [7.15, 3.92, 0.07], [8.19, 6.87, 1.79], [4.03, 7.35, 3.6], [5.15, 2.94, 10.07], [9.45, 4.5, 0.45], [10.6, 8.42, 7.77], [7.82, 9.59, 3.11], [7.11, 1.81, 1.56], [5.6, 0.53, 9.96], [9.66, 7.05, 9.84], [1.86, 7.67, 5.53]]}}, "density": {"method": "The volume that VASP's r²SCAN+rVV10 gave after the learned potential's quench.", "known_error": "It was 4% from the measured density (root mean square) in 45 oxide glasses and dense films.", "g_per_cm3": 6.89}, "thermal_conductivity": {"method": "Calculated by the harmonic theory of Allen and Feldman, in r²SCAN+rVV10 without spin, by our plane-wave PAW DFT code. That relaxed the cell's atoms again at its volume, to 0.003 eV/Å, and found its force constants by perturbation theory, at 500 eV and Γ. They were interpolated to 4×4×4 wavevectors, with the long-ranged forces of the Born charges. A mode's diffusivity sums its couplings to the others by the heat flux, and we gave that sum's delta function a Gaussian's standard deviation of 1.2 meV, which is four spacings of the lower half of the modes. The modes have Bose–Einstein statistics, and the structure is frozen at every temperature. Anharmonicity, the long free paths of sound waves, any electrons' heat and a film's interfaces are left out.", "known_error": "It usually reads low, and it failed its check on films. For about 55 bulk oxide glasses at room temperature, it gave a median 0.8 of the measured value, and 0.65 to 1.1 for eight in ten. About a quarter of those were measured as diffusivities, which we multiplied by our own heat capacities. For 19 oxide and nitride films the median was 0.8 too, but that range was 0.5 to 1.6, and it predicted the changes between one laboratory's films no better than assuming none. In–Zn and In–Ga–Zn oxides read 0.45 to 0.75, and no oxide of Hf or Zr could be checked. Other temperatures are nearly unchecked, and the cold values can be much lower still, as Si₃N₄'s was at 100 K.", "at_300_k_w_per_m_k": 0.839, "along_x_y_and_z_at_300_k_w_per_m_k": [0.829, 0.817, 0.872], "by_temperature_w_per_m_k": {"100 K": 0.372, "150 K": 0.539, "200 K": 0.671, "250 K": 0.769, "300 K": 0.839, "400 K": 0.929, "500 K": 0.979, "600 K": 1.01}}, "dielectric_response": {"method": "Perturbation theory in r²SCAN+rVV10 by our DFT code, on a shifted 2×2×2 mesh, with the ions' part from the harmonic modes at Γ. One soft mode can dominate that part in a cell.", "known_error": "These weren't themselves checked against measurements. In 356 oxide cells both constants were a median 2% above those of a method in VASP, whose static constant erred by about 25% against measured oxides. That one was 1.6 to 1.8 times too high for five of nine films with much La or Zr, and only 0.4 to 0.6 of the four highest measured constants, those of Nb₂O₅, SrTa₂O₆, LaLuO₃ and a bismuth borate.", "electronic_dielectric_constant": 3.93, "static_dielectric_constant": 19.2, "mean_born_charges_e": {"Al": 2.92, "Hf": 4.77, "La": 4.15, "O": -2.31}}, "run_times": ["r²SCAN+rVV10 relaxation, perturbation theory with a field and Allen–Feldman sums in our DFT code (102 atoms): 624 s on 16 vCPUs (AMD EPYC)."]}